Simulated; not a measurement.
{"formula": "C13H9CoN5O5", "space_group": "C2/c", "property": "refractive index and optical absorption", "method": {"name": "r²SCAN+rVV10 by independent particles, moved to HSE06's gap, without excitons, local fields, phonons or spin–orbit coupling", "program": "dft", "known_error": "We have no test on magnets, and in our tests on 54 other crystals with direct gaps over 1.2 eV, it missed the refractive index measured below the gap by 3% on average."}, "notes": ["The onsets share the error of HSE06's gap. In our tests on 44 magnetic insulators of 3d metals, HSE06 missed the measured gap, mostly an edge of absorption, by 0.7 eV on average, and was usually too wide.", "Coordinates of k are in the reciprocal axes of the conventional cell.", "The remaining notes are on the crystal's structure and ground state.", "Without a U, the gap in r²SCAN+rVV10 of a compound with moments on an open d shell can be several times too narrow.", "r²SCAN+rVV10 can choose the wrong magnetic order, or give one to a crystal that really has none."], "caution": "Some of these results are doubtful; see the notes after them.", "values": {"refractive_index_at_long_wavelengths": 1.78, "electronic_permittivity": 3.16, "refractive_index_at_589_nm": 1.81, "refractive_index_at_589_nm_by_polarisation": {"at 28° from c": 1.54, "along b": 1.9, "at 23° from a": 1.96}, "birefringence_at_long_wavelengths": 0.389, "birefringence_at_589_nm": 0.419, "abbe_number": 32, "onset_of_direct_absorption_at_1_per_μm_eV": 3.99, "onset_above_band_gap_eV": 0.14, "onset_of_direct_absorption_at_10_per_μm_eV": 5.63, "direct_absorption_at_589_nm_per_μm": 0, "efficiency_of_an_ideal_solar_cell_0.5_μm_thick_by_direct_absorption_percent": 0.0}, "structure": {"cell": {"a": 12.347, "b": 13.637, "c": 7.371, "beta": 94.43}, "sites": [["Co", "4a", 0, 0, 0], ["C", "4e", 0, 0.1752, 0.25], ["C", "4e", 0, 0.2853, 0.25], ["C", "4e", 0, 0.4888, 0.25], ["C", "8f", 0.0812, 0.3355, 0.1676], ["C", "8f", 0.0839, 0.4374, 0.1768], ["C", "8f", 0.1785, 0.409, 0.5934], ["C", "8f", 0.2204, 0.1096, 0.4587], ["C", "8f", 0.2299, 0.0473, 0.9241], ["O", "4e", 0, 0.9176, 0.25], ["O", "8f", 0.0375, 0.1337, 0.1159], ["O", "8f", 0.0873, 0.2214, 0.7464], ["N", "4e", 0, 0.822, 0.25], ["N", "8f", 0.1638, 0.023, 0.4686], ["N", "8f", 0.1723, 0.4903, 0.1146], ["H", "4e", 0, 0.568, 0.25], ["H", "8f", 0.1123, 0.3602, 0.6145], ["H", "8f", 0.1417, 0.294, 0.1018], ["H", "8f", 0.1847, 0.1786, 0.4928], ["H", "8f", 0.2078, 0.1234, 0.9092]], "relaxed_in": "r²SCAN+rVV10", "starting_structure": "a measured one from the Crystallography Open Database"}, "ground_state": {"method": "r²SCAN+rVV10", "program": "dft", "energy_above_hull_meV_per_atom": 321, "magnetic_order": "ferromagnetic", "kind_of_order_is_decided_in_this_method": false}, "notes_on_the_results": {"notes": ["Every transition is moved up by 2.26 eV, which makes the least direct gap 3.95 eV, as in HSE06. The band gap in HSE06 is 3.85 eV, and without a phonon or the flip of a spin nothing is absorbed between the two.", "The transition across r²SCAN+rVV10's least direct gap, at the zone-boundary point k = (0.5, 0.5, 0), is forbidden or nearly so: its Kane energy 2|p|²/m is under 0.01 eV. The first transition at that point whose mean Kane energy is 1 eV or more lies 1.84 eV higher.", "Some polarisation reaches 1 per μm at 3.96 eV, but from 4.18 to 4.45 eV none does, and only at 4.73 eV do they all. The first polarisation lies at 7° from c and the last at 42° from a, 60° apart. In between, the strongest absorption falls back to 0.08 per μm, at 4.29 eV.", "Up to 11 eV, the mean ε₂, smoothed by 0.1 eV, has peaks of 0.40 at 5.1 eV, 3.0 at 5.9 eV, 3.5 at 6.7 eV and 3.5 at 8.1 eV.", "The shift exceeds the gap that it corrects, so the strength of the absorption near the edge is uncertain. Where that absorption is strong, the index is uncertain too, even at long wavelengths. In a magnet one shift for all transitions is crude, and those within an ion's own shell, which colour many such crystals, are missing.", "A weaker band lies below the main absorption, and the onset at 1 per μm may be either's.", "The remaining notes are on the crystal's structure and ground state.", "The magnetic order is undecided, since the lowest states are too close to rank with confidence."]}, "run_times": {"this_property": ["HSE06 single point with band energies (66 atoms, 12 k-points, bands at 3 k-points, spin-polarised): 93 s on 16 vCPUs (AMD EPYC).", "r²SCAN+rVV10 single point with independent-particle optics (66 atoms, 64 k-points, 300 bands, k·p interpolation between the k-points, spin-polarised): 2.7 min on 16 vCPUs (AMD EPYC).", "r²SCAN+rVV10 single point with independent-particle optics (66 atoms, 64 k-points, 1 k-point for the optics, 95 empty bands, spin-polarised): 3.6 min on 16 vCPUs (AMD EPYC).", "Together these used 2.1 vCPU-hours."]}}